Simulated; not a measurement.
{"formula": "As2TeSe2", "space_group": "R-3m", "property": "band gap under pressure", "method": {"name": "r²SCAN+rVV10, from cells of slightly less and more volume with the shape and atoms relaxed, at 0 K", "program": "dft", "known_error": "In our tests of r²SCAN on nine mostly stiff crystals without moments, the gap's dE/d ln V was on average 1.0 eV from the measured one and its dE/dP 7 meV per GPa, though a soft crystal's error per GPa can be many times that."}, "notes": ["Its molecules, chains or layers are only weakly bound to one another, so the modulus, and any slope per GPa, is rough.", "The slopes leave out spin–orbit coupling, which can change them."], "caution": "Some of these results are doubtful; see the notes after them.", "structure": {"cell": {"a": 3.872, "c": 28.462}, "sites": [["As", "6c", 0, 0, 0.4009], ["Te", "3a", 0, 0, 0], ["Se", "6c", 0, 0, 0.2161]], "relaxed_in": "r²SCAN+rVV10", "starting_structure": "a calculated one from the Alexandria database"}, "values": {"gap_slope_with_pressure_meV_per_GPa": -103, "gap_slope_with_log_volume_eV": 3.31, "least_direct_gap_slope_with_log_volume_eV": 3.23, "hydrostatic_bulk_modulus_GPa": 32.3}, "ground_state": {"method": "r²SCAN+rVV10", "program": "dft", "energy_above_hull_meV_per_atom": 72, "band_gap_eV": 0.33, "band_gap_with_spin_orbit_eV": 0.3, "magnetic_order": "none"}, "notes_on_the_results": {"notes": ["With 1% less and more volume (steps of 0.01 in ln V), and the shape and atoms relaxed, the pressure changes by +0.34 and −0.31 GPa, which is a bulk modulus of 32.3 GPa. Each 1% of volume changes a by 0.12% and c by 0.76%.", "The r²SCAN+rVV10 gap changes by −33 meV when squeezed and by +34 meV when stretched, so dE/d ln V is 3.31 eV and dE/dP is −102.7 meV per GPa.", "The least direct gap changes by −32 meV when squeezed and by +33 meV when stretched, so its dE/d ln V is 3.23 eV and its dE/dP is −100.1 meV per GPa.", "Its elastic constants give a hydrostatic bulk modulus of 34.4 GPa instead, so the modulus and any slopes are rough.", "The remaining notes are on the crystal's structure and ground state.", "Another structure of this formula, one built by analogy with a form of Sb₂TeSe₂, in space group R3m, lies 51 meV per atom below the crystal.", "In r²SCAN+rVV10, a gap as narrow as this crystal's is often half the real one, or less."]}, "run_times": {"this_property": ["r²SCAN+rVV10 relaxation in a fixed cell, 5 runs (5 atoms, 432 k-points): from 6 s (1 step) to 10 s (4 steps) on 16 vCPUs (AMD EPYC), summing to 38 s.", "r²SCAN+rVV10 single point with band energies, 3 runs (5 atoms, 242 k-points, bands at 43 k-points): 8 to 9 s each on 4 vCPUs (AMD EPYC), summing to 26 s.", "Together these used 12 vCPU-minutes."]}}